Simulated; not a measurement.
{"formula": "Ag2ZnMnO4", "space_group": "P2/m", "property": "relaxed structure and formation energy", "method": {"name": "r²SCAN+U (U = 1.7 eV on Mn)", "program": "dft", "known_error": "On oxides and halides with a U in our tests, it missed measured formation enthalpies by 0.03 eV per atom and volumes by 1% on average. Its competing phases and elements may have used any of our builds. Put on one zero, their energies agreed within 0.13 meV per atom in nine of ten, but about one magnetic run in fifty ended in another state."}, "notes": ["A learned potential took the relaxation's first steps, and DFT finished it. No distortion of lower symmetry was looked for, except any that an order of spins or orbitals brings, so the crystal may be unstable against one.", "The hull is built from a list of measured and predicted phases of these elements, in the same method. Most of those were relaxed by a learned potential and then loosely by DFT, which in a few left the potential's cell as it was.", "The energies of the metals with a U, and of O₂, F₂ and Cl₂, each have a shift that is fitted to measured formation enthalpies.", "A label such as Ag1 counts that element's sites, in the structure's order.", "The formation energy is relative to fcc Ag, hcp Zn, Mn's fitted energy and O₂'s fitted energy.", "Our list of phases has no other structure of this formula, so none was compared.", "Its gap is called direct or indirect in the zone of the magnetic cell, which is twice as large as the crystal's primitive cell and folds its bands.", "In our tests on oxides, the gap in r²SCAN with a U missed measured ones by 0.5 eV on average, and was about as often too wide as too narrow.", "r²SCAN+U can choose the wrong magnetic order, or give one to a crystal that really has none."], "structure": {"cell": {"a": 5.283, "b": 2.961, "c": 6.43, "beta": 106.79}, "sites": [["Ag", "1a", 0, 0, 0], ["Ag", "1e", 0.5, 0.5, 0], ["Zn", "1f", 0, 0.5, 0.5], ["Mn", "1g", 0.5, 0, 0.5], ["O", "2m", 0.136, 0, 0.3385], ["O", "2n", 0.4173, 0.5, 0.6634]], "relaxed_in": "r²SCAN+U (U = 1.7 eV on Mn)", "before_relaxation": {"source": "a calculated one, made by putting other elements into a structure from the Materials Project or the Crystallography Open Database and relaxing it with the learned potential PET-OMat", "space_group": "P2/m", "cell": {"a": 5.378, "b": 3.024, "c": 6.464, "beta": 106.37}, "sites": [["Ag", "1a", 0, 0, 0], ["Ag", "1e", 0.5, 0.5, 0], ["Zn", "1f", 0, 0.5, 0.5], ["Mn", "1g", 0.5, 0, 0.5], ["O", "2m", 0.1364, 0, 0.3381], ["O", "2n", 0.4132, 0.5, 0.6631]]}}, "values": {"formation_energy_eV_per_atom": -1.241, "energy_above_hull_meV_per_atom": 0, "band_gap_eV": 0.75, "gap_is_direct": false, "least_direct_gap_eV": 0.88, "density_g_per_cm3": 6.9, "volume_Å3_per_atom": 12.04, "magnetic_order": "antiferromagnetic", "kind_of_order_is_decided_in_this_method": true, "net_moment_μB_per_formula_unit": 0.0, "dimensions_of_bonding": 3, "is_polar": false, "nearest_neighbours_Å": {"Mn–O": 1.9, "Zn–O": 2.05, "Ag–O": 2.08}, "neighbours": {"Ag1": "2 O at 2.09 Å (180° apart) and 6 Ag (2 at 2.96 and 4 at 3.03 Å)", "Ag2": "2 O at 2.08 Å (180° apart) and 6 Ag (2 at 2.96 and 4 at 3.03 Å)", "Zn": "6 O (4 at 2.05 and 2 at 2.15 Å) [ZnO₆ octahedron, angles 78 to 102°]", "Mn": "6 O (2 at 1.90 and 4 at 1.94 Å) [MnO₆ octahedron, angles 80 to 100°]", "O1": "1 Mn at 1.90 Å, 2 Zn at 2.05 Å and 1 Ag at 2.09 Å", "O2": "2 Mn at 1.94 Å, 1 Ag at 2.08 Å and 1 Zn at 2.15 Å"}, "shortest_distances_of_other_pairs_Å": {"Zn–Zn": 2.96, "Mn–Mn": 2.96, "Zn–Mn": 3.03, "Ag–Zn": 3.52, "Ag–Mn": 3.52}, "lowest_mixture_of_other_formulas": [{"formula": "Zn2MnO4", "space_group": "P4_322", "share_of_atoms": 0.438, "formation_energy_eV_per_atom": -1.81, "structure_is_by_analogy": true}, {"formula": "Ag4Mn3O8", "space_group": "R32", "share_of_atoms": 0.312, "formation_energy_eV_per_atom": -1.216, "structure_is_from": "the Materials Project"}, {"formula": "Ag2O", "space_group": "Pn-3m", "share_of_atoms": 0.25, "formation_energy_eV_per_atom": -0.197, "structure_is_from": "the Materials Project"}], "energy_above_that_mixture_meV_per_atom": -20}, "notes_on_the_results": {"notes": ["Through its 6 O, Zn shares edges with 2 Zn and 4 Mn. Through its 6 O, Mn shares edges with 4 Zn and 2 Mn. That count leaves out Ag.", "The relaxed crystal is itself among the listed phases, one from our own calculations.", "Occupations of the d shells' natural orbitals, out of 1 for each spin, with U = 1.7 eV on Mn: Mn, majority 0.99 × 3, 0.52, 0.51 and minority 0.32, 0.30, 0.13, 0.12, 0.08."]}, "run_times": {"relaxation_and_ground_state": ["r²SCAN+U single point, 16 runs (8 atoms): from 6 s (192 k-points, light settings) to 21 s (384 k-points, spin-polarised) on 4 vCPUs (AMD EPYC), summing to 3.0 min.", "r²SCAN+U single point, 13 runs (spin-polarised): from 8 s (16 atoms, 100 k-points, light settings) to 27 s (32 atoms, 48 k-points, light settings) on 16 vCPUs (AMD EPYC), summing to 3.0 min.", "r²SCAN+U search for the lowest filling of the orbitals (8 atoms, 30 k-points, spin-polarised, light settings): 7 s on 4 vCPUs (AMD EPYC).", "r²SCAN+U relaxation (8 atoms, 192 k-points, spin-polarised, 6 steps): 11 s on 16 vCPUs (AMD EPYC).", "r²SCAN+U single point with band energies, 3 runs (16 atoms, 192 k-points, spin-polarised): from 17 s (bands at 17 k-points) to 32 s (bands at 205 k-points) on 16 vCPUs (AMD EPYC), summing to 68 s.", "Together these used 81 vCPU-minutes."]}}